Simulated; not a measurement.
{"property": "binding energies and charge levels of a defect pair", "host": "monoclinic ZrO₂", "formula": "ZrO2", "space_group": "P2_1/c", "defect": "Nb on a site of Zr next to Si on a site of Zr", "symbol": "Nb_Zr–Si_Zr", "method": "The defects' values and the gaps are calculated by DFT, and not measured. The main ones are the hybrid HSE06's, with PBE0's and r²SCAN's beside them where those were obtained. The program is the DFT code (and for some runs version 0.2.0), a plane-wave PAW code, at 420 eV, with one mean-value k-point in each supercell. In every functional the cell is held at r²SCAN's lattice, and the host's sites and the distances between them are r²SCAN's. At each charge r²SCAN relaxed many starts in the small cell (sites, bonds made or broken, spins and random moves), and the best of those in the main cell. HSE06 then relaxed the best few at the charges that might be stable, with further starts where a carrier might settle on one atom. PBE0, whose gap is wider, relaxed HSE06's lowest states again. Charged cells have Kumagai and Oba's correction (Phys. Rev. B 89, 195205), by our own code, with the static permittivity. Band edges are the perfect crystal's in the same functional, a hybrid's from a coarse mesh plus r²SCAN's change to a fine one, and they aren't shifted to the measured gap. As a check of the size, r²SCAN's lowest structures were relaxed again in the large cell. There is no spin–orbit coupling, dispersion term or vibrational energy. Each run's spin is collinear and fixed. Open shells with no net spin were tried only on dangling bonds in a covalent crystal, or where some moments had turned over by themselves. Holes on separate anions were mostly tried only with parallel spins, so their net spin is undecided.", "known_error": "Against 60 measured levels of pairs, most of them in Si and none a deep one in an oxide, this method's HSE06 missed by 0.09 eV on average and by at most 0.42, so close levels or spins may be in the wrong order, and 14 of the 60 came out metastable or at or beyond a band's edge. Against 18 measured binding energies HSE06 missed by 0.21 eV on average and by at most 0.74, nearly always binding too strongly. Other functionals' values weren't checked against measurements. Levels in wide-gap oxides and nitrides are probably less sure, since they move with the share of exact exchange. The large cell moved about 95% of r²SCAN's levels and bindings by 0.09 eV or less, though it tends to move a layered host's further. Searching 61 defects again, with three times the random moves, found a lower state in HSE06 for 5 of them, by 0.2 to 0.5 eV, and at 7 of 183 stable charges.", "definitions": "The two parts are nearest neighbours of their kinds of site, and an interstitial lies beside its partner or on an atom beside it. A binding energy is the separate parts' energy less the pair's, so it's positive where they attract. At a fixed charge the parts share it in the cheapest way that their counted states allow, which may leave a hole (h⁺) or an electron (e⁻) to the crystal. At a given Fermi level each has its own stable charge, and electrons come and go at that level. A neutral defect is the lowest of its neutral state and its charged ones with their carriers given to the crystal, at the band's edge or self-trapped. Each charge has the lowest sites, shape and spin that were found for it, so a level may join states on unlike sites. Levels are thermodynamic. Stable charges, structures and unlabelled values are HSE06's. A level at or just beyond an edge is of a localised state, and may lie inside the real gap, above all where HSE06's is too narrow. Another functional's values are for the same charges, from its own valence band, and may lie outside its own gap. They're left out where no such state was obtained in it, or its lowest isn't counted. A state isn't counted if a carrier has over 30% of its weight spread on the far half of the atoms, so shallow, hydrogen-like levels are missing, and such a donor or acceptor shows as charged across the gap. Nor is one in which the host breaks down at an extreme charge, by joining its anions with more holes than the parts bring or by further atoms leaving their sites, though most that have a milder charge's shape do count, as do most pairs with v_O at +2. Such states weren't searched in full. A state's energy is its cell's less the perfect cell's, with its electrons exchanged at the valence band's top and no reservoir for its atoms. Its nearest atoms are in Å from its middle. An atom's moment is the spin in its share of the cell, which can be a neighbour's dangling bond's. A small v is a vacancy.", "notes_with_values_in_HSE06_unless_they_name_another_method": ["Some of these results are doubtful; see the notes after them."], "band_gap_eV": {"HSE06": 5.21, "PBE0": 5.97, "r2SCAN": 4.16}, "binding_energies": {"at_fixed_charge": [{"reaction": "Nb_Zr(+1) + Si_Zr(+1) → Nb_Zr–Si_Zr(+2)", "binding_eV": {"HSE06": 0.15, "PBE0": 0.15, "r2SCAN": 0.2, "r2SCAN_in_the_large_cell": 0.18}}, {"reaction": "Nb_Zr(+1) + Si_Zr(0) → Nb_Zr–Si_Zr(+1)", "binding_eV": {"HSE06": 0.31, "PBE0": 0.32, "r2SCAN": 0.36, "r2SCAN_in_the_large_cell": 0.34}}, {"reaction": "Nb_Zr(0) + Si_Zr(0) → Nb_Zr–Si_Zr(0)", "binding_eV": {"HSE06": 0.04, "PBE0": 0.05, "r2SCAN": 0.11, "r2SCAN_in_the_large_cell": 0.12}}, {"reaction": "Nb_Zr(-1) + Si_Zr(0) → Nb_Zr–Si_Zr(-1)", "binding_eV": {"HSE06": 0.05, "PBE0": 0.07, "r2SCAN": 0.09, "r2SCAN_in_the_large_cell": 0.09}}, {"reaction": "Nb_Zr(-1) + Si_Zr(-1) → Nb_Zr–Si_Zr(-2)", "binding_eV": {"HSE06": 0.01, "PBE0": 0.02, "r2SCAN": 0.01, "r2SCAN_in_the_large_cell": 0.0}}, {"reaction": "Nb_Zr(-1) + Si_Zr(-2) → Nb_Zr–Si_Zr(-3)", "binding_eV": {"HSE06": -0.17, "PBE0": -0.17, "r2SCAN": -0.14, "r2SCAN_in_the_large_cell": -0.18}}], "by_fermi_level_in_HSE06": [{"fermi_level": "the host's own trapped hole's", "reaction": "Nb_Zr(+1) + Si_Zr(+1) → Nb_Zr–Si_Zr(+2)", "doubt": "Undecided, since in HSE06 it would move by +1.0 eV with the rearranged states that aren't counted.", "binding_eV": {"HSE06": 0.15}}, {"fermi_level": "mid-gap", "reaction": "Nb_Zr(+1) + Si_Zr(0) → Nb_Zr–Si_Zr(+1)", "binding_eV": {"HSE06": 0.31}}, {"fermi_level": "the conduction band's bottom", "reaction": "Nb_Zr(-1) + Si_Zr(-2) → Nb_Zr–Si_Zr(-3)", "binding_eV": {"HSE06": -0.17}}], "between_neutral_defects_in_HSE06": {"binding_eV": {"HSE06": 0.04}, "with_their_carriers_in_the_crystal": []}}, "stable_charges_in_HSE06": [2, 1, 0, -1, -2, -3], "charge_transition_levels": [{"transition": "(+2/+1)", "above_valence_band_eV": {"HSE06": 0.6, "PBE0": 0.98, "r2SCAN": -0.01, "r2SCAN_in_the_large_cell": -0.02}, "below_conduction_band_in_HSE06_eV": 4.61}, {"transition": "(+1/0)", "above_valence_band_eV": {"HSE06": 4.05, "PBE0": 4.44, "r2SCAN": 3.47, "r2SCAN_in_the_large_cell": 3.45}, "below_conduction_band_in_HSE06_eV": 1.16}, {"transition": "(0/-1)", "above_valence_band_eV": {"HSE06": 4.42, "PBE0": 4.81, "r2SCAN": 3.74, "r2SCAN_in_the_large_cell": 3.75}, "below_conduction_band_in_HSE06_eV": 0.79}, {"transition": "(-1/-2)", "above_valence_band_eV": {"HSE06": 4.78, "PBE0": 5.17, "r2SCAN": 4.03, "r2SCAN_in_the_large_cell": 4.07}, "below_conduction_band_in_HSE06_eV": 0.43}, {"transition": "(-2/-3)", "above_valence_band_eV": {"HSE06": 5.01, "PBE0": 5.42, "r2SCAN": 4.35, "r2SCAN_in_the_large_cell": 4.38}, "below_conduction_band_in_HSE06_eV": 0.19}], "parts_alone": {"Nb_Zr": {"stable_charges_in_HSE06": [1, 0, -1], "charge_transition_levels": [{"transition": "(+1/0)", "above_valence_band_eV": {"HSE06": 3.79, "PBE0": 4.17, "r2SCAN": 3.23, "r2SCAN_in_the_large_cell": 3.22}, "below_conduction_band_in_HSE06_eV": 1.42}, {"transition": "(0/-1)", "above_valence_band_eV": {"HSE06": 4.43, "PBE0": 4.82, "r2SCAN": 3.72, "r2SCAN_in_the_large_cell": 3.72}, "below_conduction_band_in_HSE06_eV": 0.77}]}, "Si_Zr": {"stable_charges_in_HSE06": [1, 0, -1, -2], "charge_transition_levels": [{"transition": "(+1/0)", "above_valence_band_eV": {"HSE06": 0.76, "PBE0": 1.15, "r2SCAN": 0.15, "r2SCAN_in_the_large_cell": 0.14}, "below_conduction_band_in_HSE06_eV": 4.45}, {"transition": "(0/-1)", "above_valence_band_eV": {"HSE06": 4.74, "PBE0": 5.12, "r2SCAN": 3.94, "r2SCAN_in_the_large_cell": 3.98}, "below_conduction_band_in_HSE06_eV": 0.47}, {"transition": "(-1/-2)", "above_valence_band_eV": {"HSE06": 4.83, "PBE0": 5.23, "r2SCAN": 4.2, "r2SCAN_in_the_large_cell": 4.2}, "below_conduction_band_in_HSE06_eV": 0.38}]}}, "states": [{"method": "HSE06", "charge": 2, "stable_for_fermi_levels_eV": [0.0, 0.6], "net_spin_μB": 1, "structure": "One Nb lies on a 7-fold site of Zr, with 7 O at 1.91 to 2.23 Å. One Si lies 0.58 Å from a 7-fold site of Zr, with 4 O at 1.64 to 1.68 Å. Those two atoms are 3.90 Å apart. Its largest moments, in μB, are 0.65 on O and 0.30 on O.", "energy_eV": {"HSE06": 3184.572}, "of_which_Kumagai_Oba_correction_eV": -0.008, "nearest_atoms": ["Nb -1.44 -1.31 -0.16", "Si 1.44 1.31 0.16", "O 2.63 2.40 0.41", "O 2.01 -0.03 -0.59", "O 0.31 2.04 -0.83", "O 1.45 0.78 1.76", "O -2.55 -2.71 0.49", "O -0.96 0.00 1.15", "O -3.06 -0.23 -0.50", "O 0.11 -2.34 -1.13", "O -2.14 -1.92 -2.08", "O -0.50 0.11 -1.58", "O -0.26 -2.38 1.40", "O -0.40 3.05 1.51", "Zr 3.36 1.81 2.40"], "next_state_found": {"method": "HSE06", "higher_by_eV": {"HSE06": 0.15}, "net_spin_μB": 1, "structure": "One Nb lies on a 7-fold site of Zr, with 7 O at 1.90 to 2.34 Å. One Si lies 0.41 Å from a 7-fold site of Zr, with 5 O at 1.68 to 1.86 Å. Those two atoms are 4.18 Å apart. Of the host's other atoms, these have drawn apart: Zr–O from 2.27 to 3.11 Å. Its largest moments, in μB, are 0.54 on O and 0.42 on O."}}, {"method": "HSE06", "charge": 1, "stable_for_fermi_levels_eV": [0.6, 4.05], "net_spin_μB": 0, "structure": "One Nb lies on a 7-fold site of Zr, with 7 O at 1.92 to 2.26 Å. One Si lies 0.55 Å from a 7-fold site of Zr, with 4 O at 1.64 to 1.71 Å. Those two atoms are 3.88 Å apart.", "energy_eV": {"HSE06": 3185.17}, "of_which_Kumagai_Oba_correction_eV": -0.079, "nearest_atoms": ["Nb -1.39 -1.34 -0.17", "Si 1.39 1.34 0.17", "O 2.64 2.36 0.48", "O 1.98 -0.02 -0.57", "O 0.34 2.22 -0.79", "O 1.41 0.74 1.78", "O -0.98 -0.07 1.20", "O -2.55 -2.78 0.54", "O -3.06 -0.30 -0.47", "O -0.52 -0.11 -1.57", "O 0.11 -2.48 -1.10", "O -2.23 -2.12 -2.02", "O -0.24 -2.43 1.43", "O -0.42 2.95 1.60"], "next_state_found": {"method": "HSE06", "higher_by_eV": {"HSE06": 0.07}, "net_spin_μB": 0, "structure": "One Si lies 0.79 Å from a 7-fold site of Zr, with 4 O at 1.63 to 1.70 Å. One Nb lies on a 7-fold site of Zr, with 7 O at 1.94 to 2.31 Å. Those two atoms are 4.13 Å apart."}}, {"method": "HSE06", "charge": 0, "stable_for_fermi_levels_eV": [4.05, 4.42], "net_spin_μB": 1, "structure": "One Nb lies on a 7-fold site of Zr, with 7 O at 2.00 to 2.51 Å. One Si lies 0.56 Å from a 7-fold site of Zr, with 4 O at 1.64 to 1.71 Å. Those two atoms are 3.80 Å apart. Its largest moments, in μB, are 0.74 on Nb.", "energy_eV": {"HSE06": 3189.221}, "of_which_Kumagai_Oba_correction_eV": 0, "nearest_atoms": ["Nb -1.17 0.12 -1.49", "Si 1.17 -0.12 1.49", "O 2.44 0.89 1.78", "O 1.72 -1.48 0.73", "O 0.14 0.80 0.54", "O 1.24 -0.71 3.10", "O -2.19 1.65 -0.70", "O -0.78 -1.49 -0.34", "O -2.87 -0.95 -1.85", "O 0.32 1.32 -2.35", "O -1.94 0.88 -3.34", "O -0.06 -1.32 -2.81", "O -0.63 1.48 2.92", "O -1.15 -1.44 2.63", "Zr 3.12 0.26 3.76"], "next_state_found": {"method": "HSE06", "higher_by_eV": {"HSE06": 0.1}, "net_spin_μB": 1, "structure": "One Si lies 0.55 Å from a 7-fold site of Zr, with 4 O at 1.64 to 1.71 Å. One Nb lies on a 7-fold site of Zr, with 6 O at 1.94 to 2.24 Å. Those two atoms are 4.02 Å apart. Its largest moments, in μB, are 0.77 on Nb."}}, {"method": "HSE06", "charge": -1, "stable_for_fermi_levels_eV": [4.42, 4.78], "net_spin_μB": 2, "structure": "One Si lies 0.56 Å from a 7-fold site of Zr, with 4 O at 1.65 to 1.69 Å. One Nb lies on a 7-fold site of Zr, with 7 O at 2.15 to 2.30 Å. Those two atoms are 3.60 Å apart. Its largest moments, in μB, are 1.48 on Nb.", "energy_eV": {"HSE06": 3193.643}, "of_which_Kumagai_Oba_correction_eV": 0.227, "nearest_atoms": ["Si -0.53 -1.10 1.32", "Nb 0.53 1.10 -1.32", "O -1.81 -2.11 1.06", "O -1.11 0.26 2.07", "O -0.60 -0.55 -0.27", "O 0.51 -2.02 2.27", "O -1.27 2.23 -1.63", "O -0.37 0.34 -3.13", "O 1.85 0.20 0.17", "O 1.09 2.70 0.09", "O 2.08 0.01 -2.45", "O 1.56 2.72 -2.59", "O 1.28 -2.73 -0.11", "O 1.33 0.29 3.12", "Zr -2.44 -1.48 -0.94"], "next_state_found": {"method": "HSE06", "higher_by_eV": {"HSE06": 0.05}, "net_spin_μB": 2, "structure": "One Nb lies on a 7-fold site of Zr, with 7 O at 2.11 to 2.42 Å. One Si lies 0.57 Å from a 7-fold site of Zr, with 4 O at 1.65 to 1.71 Å. Those two atoms are 3.69 Å apart. Its largest moments, in μB, are 1.46 on Nb."}}, {"method": "HSE06", "charge": -2, "stable_for_fermi_levels_eV": [4.78, 5.01], "net_spin_μB": 1, "structure": "One Nb lies on a 7-fold site of Zr, with 7 O at 2.10 to 2.31 Å. One Si lies 0.67 Å from a 7-fold site of Zr, with 3 O at 1.65 to 1.69 Å. Those two atoms are 3.72 Å apart. Its largest moments, in μB, are 1.47 on Nb and -0.59 on Si. With opposed moments it may be a broken-symmetry stand-in, in which case the true spin state and the gaps to other spins may differ.", "energy_eV": {"HSE06": 3198.422}, "of_which_Kumagai_Oba_correction_eV": 0.535, "nearest_atoms": ["Nb 1.17 1.41 -0.34", "Si -1.17 -1.41 0.34", "O 0.01 -0.26 0.44", "O -0.58 -2.68 -0.56", "O -0.96 -1.95 1.92", "O -0.60 2.51 -0.59", "O 0.38 0.71 -2.18", "O 2.78 0.25 -1.32", "O 1.81 2.93 1.17", "O 2.25 2.99 -1.51", "O 2.30 0.34 1.38", "O -3.49 -2.46 1.28", "O -3.00 0.46 1.44", "O -2.54 0.39 -1.41", "O -3.02 -2.40 -1.66", "Zr 0.77 -0.72 2.38"], "next_state_found": {"method": "HSE06", "higher_by_eV": {"HSE06": 0.59}, "net_spin_μB": 1, "structure": "One Si lies 0.59 Å from a 7-fold site of Zr, with 4 O at 1.64 to 1.70 Å. One Nb lies on a 7-fold site of Zr, with 7 O at 2.08 to 2.64 Å. Those two atoms are 3.83 Å apart. Its largest moments, in μB, are 1.09 on Nb."}}, {"method": "HSE06", "charge": -3, "stable_for_fermi_levels_eV": [5.01, 5.21], "net_spin_μB": 2, "structure": "One Nb lies on a 7-fold site of Zr, with 7 O at 2.11 to 2.26 Å. One Si lies 0.55 Å from a 7-fold site of Zr, with 3 O at 1.77 to 1.79 Å. Those two atoms are 2.97 Å apart. Its largest moments, in μB, are 1.44 on Nb.", "energy_eV": {"HSE06": 3203.434}, "of_which_Kumagai_Oba_correction_eV": 1.055, "nearest_atoms": ["Nb 1.04 -0.28 1.02", "Si -1.04 0.28 -1.02", "O -0.29 1.62 -1.89", "O 0.35 -0.81 -0.89", "O -0.71 0.92 0.62", "O -0.28 -1.82 1.76", "O 1.62 1.23 2.50", "O 2.63 -1.44 0.01", "O 2.11 -1.36 2.68", "O 2.09 1.32 -0.18", "O -3.34 1.43 0.01", "O -2.37 -1.52 -2.79", "O -2.85 -1.59 0.15", "O -2.82 1.36 -3.01"], "next_state_found": {"method": "HSE06", "higher_by_eV": {"HSE06": 0.02}, "net_spin_μB": 2, "structure": "One Si lies 0.54 Å from a 7-fold site of Zr, with 3 O at 1.73 to 1.82 Å. One Nb lies on a 7-fold site of Zr, with 7 O at 2.10 to 2.28 Å. Those two atoms are 3.55 Å apart. Its largest moments, in μB, are 1.44 on Nb."}}, {"method": "HSE06", "charge": -4, "stable_for_fermi_levels_eV": null, "net_spin_μB": 1, "structure": "One Si lies 0.86 Å from a 7-fold site of Zr, with 3 O at 1.60 to 1.66 Å. One Nb lies between the sites, with 5 O at 2.00 to 2.23 Å and 2 Zr at 2.83 to 2.87 Å. A 7-fold site of Zr is empty, 2.71 Å from the Si and 1.81 Å from the Nb. Those two atoms are 3.41 Å apart. Its largest moments, in μB, are 0.60 on Si.", "energy_eV": {"HSE06": 3209.872}, "of_which_Kumagai_Oba_correction_eV": 1.66}, {"method": "HSE06", "charge": -5, "stable_for_fermi_levels_eV": null, "net_spin_μB": 0, "structure": "One Si lies 0.66 Å from a 7-fold site of Zr, with 3 O at 1.76 to 1.78 Å. One Nb lies 0.42 Å from a 7-fold site of Zr, with 7 O at 2.12 to 2.38 Å. Those two atoms are 3.03 Å apart.", "energy_eV": {"HSE06": 3214.901}, "of_which_Kumagai_Oba_correction_eV": 2.397}], "search": {"charges_tried": [-5, -4, -3, -2, -1, 0, 1, 2, 3, 4], "r2SCAN_relaxations_in_the_small_cell": 630, "r2SCAN_relaxations_in_the_main_cell": 95, "HSE06_relaxations": 47}, "host_crystal": {"lattice": "relaxed in r²SCAN", "primitive_cell_Å": ["5.1540 0.0000 -0.0098", "0.0000 5.2256 0.0000", "-0.8618 0.0000 5.2606"], "atoms_Å": ["Zr 0.9036 0.2201 1.5249", "Zr 3.3885 5.0055 3.7259", "Zr 3.8195 2.8328 1.0956", "Zr 0.4727 2.3927 4.1552", "O -0.1904 3.8812 2.7459", "O 4.4826 1.3444 2.5049", "O 4.0516 1.2684 5.1352", "O 0.2405 3.9572 0.1156", "O 1.6574 0.8734 3.4432", "O 2.6348 4.3522 1.8076", "O 2.2039 3.4861 4.4379", "O 2.0883 1.7394 0.8129"], "static_permittivity_in_r2SCAN_xx_yy_zz": [22.5, 21.0, 16.8], "supercells": {"small": {"atoms": 72, "nearest_image_Å": 9.6}, "main": {"atoms": 144, "nearest_image_Å": 12.5, "matrix": [[-1, -2, -1], [1, -2, 1], [-2, 1, 1]], "k_point": [0.23, -0.23, 0.208]}, "large": {"atoms": 288, "nearest_image_Å": 16}}}, "notes_on_the_results": {"notes_with_values_in_HSE06_unless_they_name_another_method": ["Nb_Zr–Si_Zr(-2) has more electrons than such parts usually hold, near the conduction band, so some may be the host's own.", "Nb_Zr–Si_Zr(+3) has a state in which atoms of the host have joined or left their sites to take the further holes, which isn't counted. It would lie under the less positive charges for a Fermi level below 0.97 eV.", "Nb_Zr–Si_Zr(+4) has a state in which atoms of the host have joined or left their sites to take the further holes, which isn't counted. It would lie under the less positive charges for a Fermi level below 0.83 eV.", "Nb_Zr(+3) has a state in which atoms of the host have joined or left their sites to take the further holes, which isn't counted. It would lie under the less positive charges for a Fermi level below 0.44 eV.", "Si_Zr(-2) has more electrons than such parts usually hold, near the conduction band, so some may be the host's own.", "In HSE06 the host traps a hole by itself, 0.17 eV from the band's edge, so a further one that a defect holds no more than 0.05 eV deeper isn't counted."]}, "run_times": ["search of many r²SCAN relaxations, four at a time, in the small cell, 13 runs (72 atoms): 706 to 2,098 s each on 16 vCPUs (AMD EPYC).", "r²SCAN relaxation, in the main cell, 97 runs: 39 to 424 s each on 8 vCPUs (AMD EPYC, Intel Xeon).", "HSE06 band edges, in the primitive cell (12 atoms): 15 s on 32 vCPUs (AMD EPYC).", "r²SCAN band edges, in the primitive cell, 2 runs (12 atoms): 4 to 33 s each on 32 vCPUs (AMD EPYC).", "HSE06 relaxation, in the main cell, 48 runs: 6 to 31 s each on one H100.", "r²SCAN relaxation, in the large cell, 8 runs: 4 to 11 s each on one H100.", "PBE0 relaxation, in the main cell, 8 runs: 6 to 12 s each on one H100.", "PBE0 band edges, in the primitive cell (12 atoms): 13 s on 32 vCPUs (AMD EPYC)."]}